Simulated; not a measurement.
{"formula": "LaFe3Si2", "space_group": "P6_3/mmc", "property": "plasma frequency and Fermi velocity", "method": {"name": "r²SCAN", "program": "The DFT code and BoltzTraP2 26.3.1", "known_error": "In our tests on 28 metals, its plasma frequencies missed the measured ones by 13% in the median and were mostly too high, most of all in the magnets Fe and FeSn, at 1.7 and 2.6 times the measured."}, "notes": ["BoltzTraP2 interpolated the bands from 3970 irreducible k-points. The sums over the Fermi surface are at 300 K, without spin–orbit coupling. The plasma frequency is Drude's, unscreened. All electrons are taken to have one mean free path λ, which isn't calculated. Correlations that make electrons heavier are left out.", "These are the figures of the magnetic order that is given, and can change much with that order.", "The remaining notes are on the crystal's structure and ground state.", "r²SCAN can give a metal moments that are too large, or that the real one lacks, and can choose the wrong order."], "structure": {"cell": {"a": 3.994, "c": 14.191}, "sites": [["La", "2b", 0, 0, 0.25], ["Fe", "2a", 0, 0, 0], ["Fe", "4f", "1/3", "2/3", 0.0659], ["Si", "4f", "1/3", "2/3", 0.5998]], "relaxed_in": "r²SCAN", "starting_structure": "a calculated one from the Alexandria database"}, "values": {"plasma_frequency_eV": 3.98, "rms_fermi_velocity_1e5_m_per_s": 4.47, "resistivity_times_mean_free_path_1e-16_ohm_m2": 15.5, "lowest_plasma_frequency_eV": 3.26, "highest_plasma_frequency_eV": 4.29, "resistivity_times_mean_free_path_along_best_axis_1e-16_ohm_m2": 13.1, "resistivity_times_mean_free_path_along_worst_axis_1e-16_ohm_m2": 24.4, "spin_polarisation_of_current_percent": 60}, "ground_state": {"method": "r²SCAN", "program": "dft", "energy_above_hull_meV_per_atom": 0, "magnetic_order": "ferromagnetic"}, "notes_on_the_results": {"notes": ["The plasma frequency is 4.29 eV in the ab plane and 3.26 along c, with a root mean square of 3.98.", "The resistivity times λ is 13.1 × 10⁻¹⁶ Ω m² in the ab plane and 24.4 along c, with a harmonic mean of 15.5.", "The mean plasma frequency is 3.55 eV for the majority spin and 1.78 eV for the minority spin, which add in squares. In these sums the two spins have 0.21 and 0.28 states per eV and atom, with root-mean-square velocities of 6.06 and 2.67 × 10⁵ m/s. With one relaxation time, the current's spin polarisation is 60%, in favour of the majority spin."]}, "run_times": {"this_property": ["r²SCAN single point with band energies, 22 runs (12 atoms, 588 k-points, spin-polarised): from 18 s (bands at 57 k-points) to 51 s (bands at 320 k-points) on 16 vCPUs (AMD EPYC), summing to 13 min.", "BoltzTraP2, band interpolation and Boltzmann transport, 5 runs (12 atoms, 20 bands): from 8 s (99 irreducible k-points) to 31 s (1,400 irreducible k-points) on 4 vCPUs (AMD EPYC), summing to 75 s.", "BoltzTraP2, band interpolation and Boltzmann transport (12 atoms, 20 bands, 3,970 irreducible k-points): 2.2 min on 32 vCPUs (AMD EPYC).", "Together these used 4.8 vCPU-hours."]}}